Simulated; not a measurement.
{"formula": "HgZn3Se4", "space_group": "Pmn2_1", "property": "point defect", "of": {"defect": "Hg vacancy"}, "method": {"name": "r²SCAN+rVV10 supercell at one k-point, searched from several starting structures in PBEsol, corrected for its size, and set against HSE06's band edges", "program": "VASP 6.6.1, with our DFT code for the band edges and the permittivity, and pydefect 0.10.1 for the correction", "known_error": "This sort of defect wasn't checked systematically, but donors' levels deeper than 0.1 eV were 0.4 eV from measured ones on average, and anion vacancies' 0.6 eV, and localised holes were up to 0.8 eV too deep; formation energies were 0.5 eV off for Schottky and Frenkel pairs, nearly all in halides, and a like calculation of neutral oxygen vacancies was 0.8 eV off."}, "notes": ["Charges from +2 to −2 were calculated, in a supercell of 48 atoms whose images lie 9.7 Å apart. There, at one mean-value k-point, away from Γ, VASP relaxed 29 defect structures with PBEsol, and then, with r²SCAN+rVV10, the best at each charge that the defect held. A relaxation stops, often at its first step in the second functional, once it is predicted to gain under 4 meV more in the first or 8 meV in the second, and that gain is counted. One that runs out of steps may have up to 50 meV left. The size correction (after Kumagai and Oba) uses a static permittivity of 10.9 to 11.7 by axis.", "At a charge of 0 or above, the vacancy's holes can bond the anions around it in many ways. So further starting structures brought those anions together, or moved one towards the empty site. The most promising new structures, if any, were also relaxed in r²SCAN+rVV10, and count where it finds them clearly lower. A still lower one isn't ruled out.", "The remaining notes are on the crystal's structure and ground state.", "Without spin–orbit coupling, a narrow gap in r²SCAN+rVV10 of a compound of Sb, Te, Hg or Tl can be too wide as well as too narrow."], "caution": "Some of these results are doubtful; see the notes after them.", "values": {"host_band_gap_eV": 1.69, "stable_charges": [2, -1, -2], "further_charges_may_be_stable": true, "transition_levels": [{"charges": "+2/-1", "above_valence_band_eV": null, "below_conduction_band_eV": null}, {"charges": "-1/-2", "above_valence_band_eV": 0.59, "below_conduction_band_eV": 1.11, "kind": "hole localised at the defect"}], "formation_energy_with_fermi_level_at_valence_band_top_eV": {"+2": 1.84, "+1": 2.81, "0": 2.21, "-1": 2.33, "-2": 2.91}, "formation_energy_with_fermi_level_in_mid_gap_eV": 1.22, "growth_for_these_energies": {"favours_the_defect": "most", "chemical_potentials_from_elements_at_0_K_eV": {"Hg": -0.51}, "in_equilibrium_with": ["the phases into which the crystal would decompose, in its place", "elemental Se", "solid HgSe from the Materials Project"]}, "opposite_growth": {"chemical_potentials_from_elements_at_0_K_eV": {"Hg": 0.0}, "in_equilibrium_with": ["the phases into which the crystal would decompose, in its place", "elemental Hg"], "adds_to_formation_energy_eV": 0.51}, "unpaired_electrons": {"+2": 0, "-1": 1, "-2": 0}, "capture_of_a_carrier": {"charge_before": -1, "captures": "electron", "zero_phonon_line_eV": 1.11, "relaxation_energy_eV": 0.37, "mean_phonon_energy_meV": 18, "huang_rhys_factor": 21.1, "classical_barrier_to_nonradiative_capture_eV": 0.37, "emission_peak_if_radiative_eV": 0.74, "emission_width_at_300_K_eV": 0.33}}, "structure": {"cell": {"a": 8.127, "b": 7.031, "c": 6.69}, "sites": [["Hg", "2a", 0, 0.1651, 0], ["Zn", "2a", 0, 0.8261, 0.4948], ["Zn", "4b", 0.2495, 0.3357, 0.4927], ["Se", "2a", 0, 0.161, 0.3953], ["Se", "2a", 0, 0.8109, 0.86], ["Se", "4b", 0.2364, 0.6579, 0.3583]], "relaxed_in": "r²SCAN+rVV10", "starting_structure": "a calculated one from the Alexandria database"}, "ground_state": {"method": "r²SCAN+rVV10", "program": "our DFT code", "energy_above_hull_meV_per_atom": 15, "magnetic_order": "none"}, "notes_on_the_results": {"notes": ["Aligned by the mean electrostatic potential, HSE06's valence-band top lies 0.30 eV below r²SCAN+rVV10's, and its conduction-band bottom 0.28 eV above r²SCAN+rVV10's, whose gap is 1.12 eV with the supercell's settings. These values leave out spin–orbit coupling, which narrows the ground state's gap by 0.10 eV. Unless it is said below, a deep level stays put while those edges move, so its depth changes by that edge's shift.", "The level (+2/−1) isn't settled, since if the localised hole comes out too deep, it comes out too near the valence band. The crossing (+2/−2) doesn't depend on that, and lies 0.27 eV above the valence-band top. At the level (−1/−2) the hole is localised on a single Se (one with 3 Zn neighbours). Its energy is taken from the orbital that it empties, in the distorted cell with that orbital filled, since r²SCAN would spread it out, and moves with the valence-band top from r²SCAN to HSE06.", "At a charge of −2, its 4 nearest Se (at first 2.65 Å away) move about 0.25 Å inwards. At a charge of +2, one Se atom nearby moves 3.2 Å, into the empty site, and then has 3 Se at 2.55 to 2.61 Å. At a charge of −1 the defect has the localised hole. 56% of its orbital is on one Se, with 6% on another Se nearby. The first Se's 3 bonds to Zn, of 2.40 Å, lengthen by 0.08 Å. The Se moves 0.31 Å relative to those neighbours.", "At a charge of 0 it or the atoms near it can rearrange, but the best such structure that was found misses being stable by 0.05 eV where it comes nearest: one Se atom nearby moves 1.0 Å towards the site, and then has 1 Se at 2.43 Å and 2 Zn at 2.47 to 2.52 Å, while one other Se atom moves 0.9 Å towards the site.", "These energies put the crystal 15 meV per atom above its competing phases of other formulas, which is within the functional's error, so it is taken as level with them, which narrows the chemical potentials' range or fixes them.", "At a charge of −1 the defect can capture an electron from the conduction-band bottom, which frees 1.11 eV. The atoms then move, by 4.1 amu^½ Å in mass-weighted distance, and give 0.37 eV to phonons, so the emission peaks at 0.74 eV. Of that relaxation, 0.10 eV is the correction for the cell's size, mostly for the ions' polarisation beyond it. The motion and its forces are only those within the cell. By the forces that set off that motion, the phonons' mean energy is 18 meV, and so the Huang–Rhys factor is 21. That makes the band 0.19 eV wide at half its height in the cold, and 0.33 eV at 300 K. The two states' parabolas cross 0.37 eV up, which is the classical barrier to capture without light. Any error in HSE06's gap passes into these energies. Stiff modes rule the phonons' mean energy, so the Huang–Rhys factor is a lower bound. In our tests in GaN, this method's emission peaks were 0.15 to 0.9 eV too low.", "These numbers aren't settled, and are only for information. Counted from the valence-band top, the runs put the level (+2/−1) at 0.16 eV.", "With the Fermi level less than 0.24 eV below the conduction-band bottom its energy is below zero, so it would form until it had pushed the Fermi level back.", "At a charge of +2 it has in effect become Se on Hg's site beside a vacancy of Se. No barrier to that change was calculated, so a plain vacancy may persist, with other levels. Only the nearest neighbours are listed, so longer bonds may be left out."]}, "run_times": {"this_property": ["Our DFT code, r²SCAN single point, 2 runs (16 atoms): 26 s (36 k-points) and 62 s (96 k-points) on 4 vCPUs (Intel Xeon).", "Our DFT code, r²SCAN single point with band energies (16 atoms, 36 k-points, bands at 72 k-points): 19 s on 16 vCPUs (AMD EPYC).", "Our DFT code, r²SCAN single point with band energies, 2 runs (16 atoms): 12 s (36 k-points, bands at 5 k-points) and 51 s (54 k-points, bands at 4 k-points) on 4 vCPUs.", "Our DFT code, HSE06 single point (16 atoms, 54 k-points): 4.9 min on 16 vCPUs (AMD EPYC).", "Our DFT code, r²SCAN DFPT Γ-point phonons, permittivity and Born charges with their ground state (16 atoms, 72 k-points, 150-point k-mesh for the density and further k-points of its own for the field's response): 16 min on 4 vCPUs (Intel Xeon 6975P-C).", "pydefect, finite-size charge corrections, 29 runs: 1 to 6 s each on 4 vCPUs (AMD EPYC), summing to 68 s.", "Its runs, timed or not, include those on the perfect crystal, and any on an element, but not those behind its hull of competing phases."]}}